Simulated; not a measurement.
{"formula": "Gd3Ag3GeSi2", "space_group": "P-62m", "property": "plasma frequency and Fermi velocity", "method": {"name": "r²SCAN", "program": "The DFT code and BoltzTraP2 26.3.1", "known_error": "In our tests on 28 metals, its plasma frequencies missed the measured ones by 13% in the median and were mostly too high, most of all in the magnets Fe and FeSn, at 1.7 and 2.6 times the measured."}, "notes": ["BoltzTraP2 interpolated the bands from 1155 irreducible k-points. The sums over the Fermi surface are at 300 K, without spin–orbit coupling, averaged over magnetic domains. The plasma frequency is Drude's, unscreened. All electrons are taken to have one mean free path λ, which isn't calculated. Correlations that make electrons heavier are left out.", "These are the figures of the magnetic order that is given, and can change much with that order.", "The remaining notes are on the crystal's structure and ground state.", "r²SCAN can choose the wrong magnetic order in a metal."], "caution": "Some of these results are doubtful; see the notes after them.", "values": {"plasma_frequency_eV": 1.05, "rms_fermi_velocity_1e5_m_per_s": 3.0, "resistivity_times_mean_free_path_1e-16_ohm_m2": 150, "lowest_plasma_frequency_eV": 0.78, "highest_plasma_frequency_eV": 1.44, "resistivity_times_mean_free_path_along_best_axis_1e-16_ohm_m2": 94.1, "resistivity_times_mean_free_path_along_worst_axis_1e-16_ohm_m2": 214}, "structure": {"cell": {"a": 7.119, "c": 4.244}, "sites": [["Gd", "3f", 0.416, 0, 0], ["Ag", "3g", 0.7439, 0, 0.5], ["Ge", "1a", 0, 0, 0], ["Si", "2d", "1/3", "2/3", 0.5]], "relaxed_in": "r²SCAN", "starting_structure": "a calculated one from the Open Quantum Materials Database"}, "ground_state": {"method": "r²SCAN", "program": "dft", "energy_above_hull_meV_per_atom": 0, "magnetic_order": "antiferromagnetic", "kind_of_order_is_decided_in_this_method": false}, "notes_on_the_results": {"notes": ["The plasma frequency is 0.78 eV in the ab plane and 1.44 along c, with a root mean square of 1.05. On their own k-mesh, these sums have 0.097 states per eV and atom at the Fermi level.", "The resistivity times λ is 214 × 10⁻¹⁶ Ω m² in the ab plane and 94.1 along c, with a harmonic mean of 150.", "In this method it has few carriers, whose number rests on a slight overlap of the bands, so these figures are only rough.", "The remaining notes are on the crystal's structure and ground state.", "The magnetic order is undecided, since the lowest states are too close to rank with confidence."]}, "run_times": {"this_property": ["r²SCAN single point with band energies, 14 runs (18 atoms, 288 k-points, spin-polarised): from 88 s (bands at 64 k-points) to 5.2 min (bands at 289 k-points) on 16 vCPUs (Intel Xeon), summing to 52 min.", "BoltzTraP2, band interpolation and Boltzmann transport, 4 runs (18 atoms, 14 bands): from 3 s (64 irreducible k-points) to 11 s (1,155 irreducible k-points) on 4 vCPUs (AMD EPYC), summing to 22 s.", "Together these used 14 vCPU-hours."]}}